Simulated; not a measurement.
{"formula": "LaPd5InP2", "space_group": "P4/mmm", "property": "optical response and colour of a metal", "method": {"name": "r²SCAN", "program": "dft", "known_error": "In our tests on 21 metals, its reflectance near 633 nm missed the measured one by 4 percentage points in the median, but by 19 to 28 in copper, TiN and AuAl₂, and in an earlier test by 38 in VN."}, "notes": ["The spectrum is that of independent particles, without local fields or spin–orbit coupling. The free electrons' damping isn't calculated, but taken as 0.1 eV. The transitions between bands are smeared by 0.1 eV, and their lifetimes, which would smooth peaks and dips, are left out.", "A reflectance is a flat surface's at normal incidence, and the colour is that of its mirror reflection in daylight. They and ε are means over polarisations. The film is free-standing and has that mean ε, and the sunlight is AM1.5G. The sphere is far smaller than the wavelength, and a value for a range is a mean over photon energy.", "r²SCAN misplaces the f levels of La, so the transitions from or to them are unreliable.", "The lowest plasmon is taken as the first energy at which ε₁ rises through zero with an ε₂ under 2, or under 5 if that zero is sharp. The strongest peak of energy loss can lie far higher. Over 8 eV ε₁ often grazes zero, so the plasmon can be many eV wide, and another zero could have counted. Its energy hasn't been tested against measurement."], "values": {"unscreened_plasma_energy_of_free_electrons_eV": 4.15, "least_unscreened_plasma_energy_over_polarisations_eV": 4.07, "polarisation_of_plasmon_and_onset": "none, as they are those of the mean ε", "lowest_plasmon_eV": 13.42, "interband_onset_eV": null, "reflectance_percent": {"450 nm": 49, "550 nm": 55, "633 nm": 60, "650 nm": 60}, "permittivity_at_633_nm": {"ε1": -7.0, "ε2": 19}, "interband_ε2": {"0.5 eV": 70, "0.75 eV": 33, "1 eV": 31, "1.25 eV": 27, "1.5 eV": 23, "2 eV": 18, "3 eV": 8.9, "5 eV": 6.7}, "plasmonic_quality_−ε1/ε2_at_633_nm": 0.37, "colour_CIELAB": {"L*": 79, "a*": 3, "b*": 7, "C*": 8}, "sunlight_absorbed_by_an_opaque_piece_percent": 42, "daylight_through_a_10_nm_film_percent": 31, "width_of_hyperbolic_range_eV": 0.0, "absorption_of_a_small_sphere_in_water_um2_per_um3": {"400 to 700 nm": 21, "700 to 1350 nm": 5.7}, "mean_interband_ε2_from_800_to_2500_nm": 33}, "structure": {"cell": {"a": 4.185, "c": 8.65}, "sites": [["La", "1a", 0, 0, 0], ["Pd", "1d", 0.5, 0.5, 0.5], ["Pd", "4i", 0, 0.5, 0.2764], ["In", "1b", 0, 0, 0.5], ["P", "2h", 0.5, 0.5, 0.1347]], "relaxed_in": "r²SCAN", "starting_structure": "a guess, made by putting other elements into another crystal's structure, and relaxing or resizing it with learned potentials"}, "ground_state": {"method": "r²SCAN", "program": "dft", "energy_above_hull_meV_per_atom": 20, "magnetic_order": "none"}, "notes_on_the_results": {"notes": ["The free electrons' plasma energy is 4.15 eV (4.2 across c and 4.1 along c). The mean ε₁ first rises through zero at 3.46 eV, but with an ε₂ of 7.4 that is too damped to count as a plasmon. The lowest zero that is sharp, or has little loss, is the plasmon at 13.42 eV.", "The mean ε₂ of the transitions between bands is already over 1 at 0.3 eV, the lowest energy that is looked at, so no onset is given. A clear window, in which it stays under 1 just above the plasmon, is looked for only where the plasmon lies under 5 eV.", "At 633 nm, by axis, ε is −4.1 + 17i across c and −13 + 24i along c. Depending on the polarisation, it reflects 56% across c and 68% along c, a contrast of 12 points.", "The absorption of a small sphere of it in water has no strong, clear peak between 0.5 and 5 eV, but rises to 54 μm² per μm³ by 5 eV. The sphere's plasmon needs ε₁ near −3.5 and a small ε₂.", "From 6.80 eV to 7.73 eV, ε₁ is negative for one polarisation and positive for another, and that is the widest of several such stretches. But to count as hyperbolic it has to be larger in size than ε₂ in both, and no such range is 0.05 eV wide. Within that stretch it comes nearest at 6.97 eV, where ε is 0.79 + 6.2i across c and −0.94 + 7.4i along c."]}, "run_times": {"this_property": ["r²SCAN single point with independent-particle optics (9 atoms, 384 k-points, 192-point k-mesh for the optics, 148 bands, k·p interpolation between the k-points): 95 s on 4 vCPUs (AMD EPYC)."]}}